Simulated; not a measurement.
{"property": "adsorption energy", "adsorbate": "Mo(CO)6", "adsorbate_name": "hexacarbonylmolybdenum", "adsorbate_formula": "C6MoO6", "surface": "bare β-Ga₂O₃(010)", "series": ["Adsorption of compounds of Mo on bare β-Ga₂O₃(010), changing the ligands", "Adsorption of Mo(CO)6 on bare oxides, changing the oxide", "Adsorption of Mo(CO)6 on β-Ga₂O₃(010), changing how the surface is ended"], "definition": "The energy of the slab with one adsorbate, less those of the relaxed clean slab and the free adsorbate, so that a negative one means binding. It has no zero-point, thermal or spin–orbit term.", "method": "Plane-wave PAW DFT, with a dipole correction and Gaussian smearing of 0.01 eV, extrapolated to none. r²SCAN+rVV10 relaxed the slabs at a cutoff of 570 eV with the Γ point. rev-vdW-DF2, RPBE-D3, HSE06-D3 and ωB97M-V are self-consistent single points on those structures, at 510 eV (570 for ωB97M-V). D3 is the dftd3 library's, with zero damping for RPBE and Becke–Johnson damping for HSE06. The free adsorbate is in a box, at Γ, relaxed from a conformer that the learned potential OrbMol chose. The DFT code's cutoffs are the middle of a smooth edge, and its single points have its search for lower electronic states. The slab's runs have no spin, and that with the adsorbate was tested for a magnetic state.", "slab": "The slab was cut from the bulk crystal, with 6 planes, of which the lowest 2 are held. Its back is bare and relaxed. Its cell has 48 Ga and 72 O, and one adsorbate on one side, which is 0.73 per nm².", "search": "The learned potential PET-MAD with D3 and another learned potential proposed poses from 240 starts and 64 further moves. DFT took a few steps in 10 trials, and went on to relax 2. The search was for the whole molecule, and didn't look for its reactions, whose products may lie much lower. Starts were put in contact, so a barrier may lie between the gas and a structure here.", "known_errors": "Against 25 measured energies of small molecules on bare MgO, TiO₂ and ZnO, r²SCAN+rVV10 passed our check. It missed them by 0.12 eV on average (20% of their mean), always binding too strongly, and changes between like cases by 0.08 eV (23%). The other methods' errors in the energies were 9% in rev-vdW-DF2, 17% in RPBE-D3, 24% in HSE06-D3 and 19% in ωB97M-V. None of those adsorbates had Mo, so this case counts as unchecked. In 76 adsorptions of molecules on silicon and, less often, its oxide and nitride, mostly weak ones, the mean differences from our values corrected to CCSD(T) were 8% (0.05 eV) for r²SCAN+rVV10, 10% for rev-vdW-DF2, 12% for ωB97M-V, 15% for RPBE-D3 and 17% for HSE06-D3. In 70 random cases, two searches that were at least as thorough as this one differed by over 0.05 eV in five (by up to 1.2 eV, or about 50%), and in a sixth only one of them found a minimum with the molecule whole. So a lower structure is missed in a few per cent or more. In 25 cases, 1.3 to 2 times the area moved the energy by 0.02 eV on average (1%), and 0.19 at most. In 27 cases on nine crystalline faces, a slab half as thick again moved it by 0.01 eV on average (1%) and 0.08 at most, but on rutile TiO₂(110) the thickness moved it by up to 0.3 eV (12%).", "notes": ["The energies here count from a higher, metastable form."], "adsorption_energy_eV": {"r²SCAN+rVV10": -1.72, "rev-vdW-DF2": -1.16, "RPBE-D3": -0.69, "HSE06-D3": -1.67, "ωB97M-V": -1.71}, "agreement": "The 5 functionals agree on the sign. They span 1.03 eV, or 60% of r²SCAN+rVV10's value.", "log10_of_the_desorption_rate_per_s": {"about": "Only an estimate, which takes the binding energy for the barrier. Its prefactor of 1e16 per second is assumed, and could be off by two or three powers of ten. Each 0.1 eV of error in the energy is about another, and r²SCAN+rVV10 mostly binds too strongly, so the true rate is probably higher, and may lie outside the range. A reaction may come first.", "150 °C": {"r²SCAN+rVV10": -4, "range_over_the_functionals": [-4, 8]}, "300 °C": {"r²SCAN+rVV10": 1, "range_over_the_functionals": [1, 10]}}, "in_r²SCAN+rVV10": {"geometry": {"about": "A bond here is a distance within 0.4 Å of the sum of two covalent radii, or 0.3 Å with H.", "binding": "1 of its C is bonded to 1 O of the surface; its Mo is bonded to 1 Ga of the surface; 2 of its O are each bonded to 1 Ga of the surface.", "bonds_to_the_surface": {"adsorbate C (which had bonds to 1 Mo and 1 O) to surface O (which had bonds to 2 Ga)": {"ang": [1.34], "bond_index_ICOBI": [1.2]}, "adsorbate Mo (which had bonds to 6 C) to surface Ga (which had bonds to 3 O)": {"ang": [2.73], "bond_index_ICOBI": [0.28]}, "adsorbate O (which had bonds to 1 C) to surface Ga (which had bonds to 3 O)": {"ang": [1.98, 2.17], "bond_index_ICOBI": [0.4, 0.25]}}, "height_of_its_lowest_C_over_the_outermost_O_ang": 1.15, "its_most_changed_bonds_free_and_adsorbed_ang": {"Mo–C": [[2.054, 2.254], [2.054, 1.978], [2.054, 2.11], [2.054, 2.093]], "C–O": [[1.141, 1.252], [1.141, 1.171], [1.141, 1.133], [1.141, 1.134]]}, "angles_free_and_adsorbed_deg": {"at its bonded C": [[179.9], [121.4]]}, "largest_move_in_the_slab_but_for_H_ang": {"Ga": 0.6}, "shortest_distance_to_its_periodic_images_ang": 5.83}, "parts_of_the_energy_eV": {"straining_the_slab": 1.89, "straining_the_adsorbate": 1.88, "between_its_periodic_images_without_the_slab": 0.0, "joining_the_two_in_those_shapes": -5.49}, "rVV10's_term_within_the_whole_eV": -0.65, "bader_charges_e": {"net_on_the_adsorbate's_atoms": 0.15, "at_its_closest_bonds_before_and_after": {"adsorbate C (which had bonds to 1 Mo and 1 O)": [0.93, 1.25], "surface O (which had bonds to 2 Ga)": [-1.24, -1.24], "adsorbate Mo (which had bonds to 6 C)": [1.45, 1.4], "adsorbate O (which had bonds to 1 C)": [-1.18, -1.27]}}, "dipole_of_the_free_adsorbate_debye": 0.0, "shift_of_the_vacuum_level_on_adsorption_eV": -0.73, "other_relaxed_structures": [{"binding": "1 of its C is bonded to 1 O of the surface; 2 of its O are each bonded to 1 Ga of the surface. Within the slab 2 Ga–O bonds opened and 2 Ga–O bonds formed.", "closest_bonds": ["adsorbate C (which had bonds to 1 Mo and 1 O) to surface O (which had bonds to 2 Ga), 1.37 Å", "adsorbate O (which had bonds to 1 C) to surface Ga (which had bonds to 3 O), 1.94 Å"], "energy_from_the_same_zero_eV": -1.32}], "structure": {"about": "In Å, from the slab's nearest atom, with z along the outward normal.", "cell_ang": [[11.595, 0.0, 0.0], [-2.913, 11.854, 0.0], [0.0, 0.0, 29.0]], "adsorbate": ["Mo -1.43 -1.07 2.56", "C 0.21 -0.83 1.03", "O 1.26 -1.51 1.08", "C 0.24 -0.71 3.81", "O 1.12 -0.53 4.50", "C -1.00 -3.12 2.58", "O -0.81 -4.23 2.71", "C -1.82 0.93 2.48", "O -2.05 2.05 2.41", "C -3.17 -1.57 1.79", "O -4.24 -1.92 1.47", "C -2.49 -1.19 4.30", "O -3.10 -1.23 5.27"], "nearest_atoms_of_the_slab": ["O 0.00 0.00 0.00", "Ga 1.29 -2.92 -0.30", "Ga -4.56 -3.06 -0.35", "Ga -1.88 -0.61 -0.09", "O 1.37 -1.71 -1.72", "O 2.63 0.64 -0.14", "O -3.01 -3.98 -0.13", "O -0.29 -3.68 -0.16", "O -3.16 0.64 -0.21", "O -6.16 -3.68 -0.12", "Ga 1.25 0.19 -1.68", "O -4.41 -1.73 -1.63", "O 2.79 -3.94 -0.17", "Ga -3.05 2.47 -0.54", "O -5.81 0.32 -0.10", "O -1.71 -1.63 -1.59", "O -3.12 4.19 -0.12", "Ga 4.18 -0.22 -0.45", "Ga -4.67 0.22 -1.58", "O -0.19 4.36 -0.10"]}}, "orbital_levels_from_the_vacuum_eV": {"about": "A thin slab's edges differ from a thick crystal's, and may be those of either face. An empty level within 1.2 eV of the vacuum is left out.", "r²SCAN+rVV10": {"clean_slab_over_the_whole_zone": {"highest_filled": -6.41, "lowest_empty": -4.49}, "free_adsorbate": {"highest_filled": -6.56, "lowest_empty": -2.65}, "with_the_adsorbate_on_the_mesh": {"highest_filled": -5.69, "lowest_empty": -3.69, "shares_of_those_on_the_adsorbate": [0.0, 0.14]}}, "HSE06": {"clean_slab_over_the_whole_zone": {"highest_filled": -7.19, "lowest_empty": -4.08}, "free_adsorbate": {"highest_filled": -6.91, "lowest_empty": -2.27}, "with_the_adsorbate_on_the_mesh": {"highest_filled": -6.45, "lowest_empty": -3.28, "shares_of_those_on_the_adsorbate": [0.0, 0.2]}}}, "runs_below": "They are those on the slab with its adsorbate, and any that ran out of memory. The references' had like inputs, and are left out with their warnings. The first steps were stopped after six on purpose, which the DFT code can call a failure.", "run_times": ["relaxations with a learned potential, and not DFT (133 atoms): 55 s on one shared H100.", "search for poses with the learned potential PET-MAD-S 1.6.0 and D3 (133 atoms): 1,279 s on 16 vCPUs (Intel Xeon).", "r²SCAN+rVV10 first steps from several poses in the DFT code, 3 runs (133 atoms): 212 to 397 s each on 8 vCPUs (AMD EPYC, Intel Xeon).", "r²SCAN+rVV10 relaxation, 2 runs (133 atoms): 125 to 276 s each on 8 vCPUs (AMD EPYC, Intel Xeon).", "r²SCAN+rVV10 single point, 2 runs (133 atoms): 280 to 497 s each on 8 vCPUs (Intel Xeon).", "rev-vdW-DF2 and RPBE single points (133 atoms): 57 s on 8 vCPUs (AMD EPYC).", "HSE06 single point (133 atoms): 2,033 s on 8 vCPUs (Intel Xeon).", "ωB97M-V single point (133 atoms): 3,100 s on 8 vCPUs (Intel Xeon)."]}